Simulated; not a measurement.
{"formula": "RbTlSe3", "space_group": "Cmc2_1", "property": "spin–orbit splittings at the band edges", "method": {"name": "r²SCAN with spin–orbit coupling", "program": "dft", "known_error": "In our tests on 11 semiconductors with no atom heavier than tellurium, r²SCAN's split-off energies were typically 5% under the measured ones (in Carrier and Wei, arXiv:cond-mat/0403409), while its gaps are usually too narrow, and its spin splittings have had only one test against measurement (Sakano et al., arXiv:1205.3005)."}, "notes": ["The bands, and so the gap, were made self-consistent with spin–orbit coupling, with no atom moved.", "Coordinates of k are in the reciprocal axes of the conventional cell.", "The remaining notes are on the crystal's structure and ground state.", "Without spin–orbit coupling, a narrow gap in r²SCAN+rVV10 of a compound of Sb, Te, Hg or Tl can be too wide as well as too narrow."], "values": {"r²SCAN_gap_without_the_coupling_eV": 0.81, "r²SCAN_gap_with_the_coupling_eV": 0.78, "valence_top_at": "near k = (0.03, 0.97, 0.11)", "conduction_bottom_at": "near k = (0, 0.67, 0)", "valence_spin_splitting_meV": 10, "valence_spin_splitting_coefficient_α_eV_Å": 0.18, "conduction_spin_splitting_meV": 19, "conduction_spin_splitting_coefficient_α_eV_Å": "under 0.05"}, "structure": {"cell": {"a": 7.549, "b": 10.608, "c": 7.731}, "sites": [["Rb", "4a", 0, 0.0711, 0], ["Tl", "4a", 0, 0.4001, 0.217], ["Se", "4a", 0, 0.2848, 0.658], ["Se", "8b", 0.2451, 0.3265, 0.8444]], "relaxed_in": "r²SCAN+rVV10", "starting_structure": "a calculated one, made by putting other elements into a structure from the Materials Project or the Crystallography Open Database and relaxing it with the learned potential PET-OMat"}, "ground_state": {"method": "r²SCAN+rVV10", "program": "dft", "energy_above_hull_meV_per_atom": 39, "magnetic_order": "none"}, "notes_on_the_results": {"notes": ["Without the coupling, neither edge is a threefold level that lies clear of the other bands, so no split-off energy is given.", "Spins at the valence edge: the band's two branches lie 9.9 meV apart. The edge lies 0.095 Å⁻¹ from the zone-boundary point k = (0, 1, 0), where time reversal makes them meet, and 2.9 meV higher than the band there. Near that point they part by 2αk, with a linear coefficient α of 0.18 eV Å along [1 0 0], 0.06 along [0 1 0], and next to nothing at right angles to both. The edge was found in a direction in which α is under 0.05 eV Å. The spins keep mostly to one axis, along [0 1 0]. Their component along it makes up 91% of their squared length, with each direction of k weighted by its splitting squared. Rashba's pattern makes up 79% of the spins' squared length, with the same weights.", "Spins at the conduction edge: the band's two branches lie 19 meV apart. The edge lies 0.197 Å⁻¹ from the zone-boundary point k = (0, 1, 0), where time reversal makes them meet, and 11 meV lower than the band there. Near that point they have no splitting that is linear in k, or one with a coefficient under 0.05 eV Å. The fit gives about 0.049, which is too small to be resolved here."]}, "run_times": {"this_property": ["r²SCAN single point, 2 runs (10 atoms): 18 s (36 k-points) and 37 s (128 k-points) on 4 vCPUs (Intel Xeon).", "r²SCAN single point with band energies (10 atoms, 72 k-points, bands at 76 k-points): 19 s on 16 vCPUs (Intel Xeon).", "r²SCAN single point with band energies (10 atoms, 72 k-points, bands at 13 k-points): 32 s on 4 vCPUs (Intel Xeon).", "r²SCAN+SOC single point with band energies (10 atoms, 48 k-points, with a search for the band edges over many further k-points): 73 s on 16 vCPUs (Intel Xeon).", "Together these used 30 vCPU-minutes."]}}